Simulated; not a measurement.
{"formula": "Y4Ni2C5", "space_group": "Pmm2", "property": "electric field gradients and quadrupole couplings", "method": {"name": "r²SCAN", "program": "our DFT code", "known_error": "In our tests on 74 crystals, 83 quadrupole couplings of various elements lay typically 10% from the measured ones, and within 25% four times in five, though small ones can be far off."}, "notes": ["The gradients are for atoms at rest. Vzz is the tensor's principal value of largest size. A coupling is the size of eQVzz/h, for the isotope's tabulated quadrupole moment Q (Stone, IAEA, INDC(NDS)-0833, 2021). A site's number counts its element's sites in the structure's order.", "The gradient at Ni is less sure than the known error says. In our repeats of gradients over 0.3 × 10²¹ V/m² that passed our other checks, our DFT code's and VASP's sizes differed by over a quarter at 17 of 48 sites of Ni and 12 of 44 of Ir, against 4% of all others."], "values": {"sites": {"Y1": {"Vzz_1e21_V_per_m2": -1.96, "asymmetry": 0.59}, "Y2": {"Vzz_1e21_V_per_m2": 10.6, "asymmetry": 0.18}, "Y3": {"Vzz_1e21_V_per_m2": -6.26, "asymmetry": 0.21}, "Ni": {"Vzz_1e21_V_per_m2": 4.78, "asymmetry": 0.48, "Vzz_axis": "along a", "isotope": "61Ni", "quadrupole_coupling_size_MHz": 18.7, "highest_NQR_line_MHz": 9.71}, "C1": {"Vzz_1e21_V_per_m2": -0.72, "asymmetry": 0.31}, "C2": {"Vzz_1e21_V_per_m2": -2.82, "asymmetry": 0.63}, "C3": {"Vzz_1e21_V_per_m2": -2.78, "asymmetry": 0.03}}}, "structure": {"cell": {"a": 3.647, "b": 11.623, "c": 3.682}, "sites": [["Y", "1a", 0, 0, 0], ["Y", "1d", 0.5, 0.5, 0.2069], ["Y", "2g", 0, 0.2955, 0.7036], ["Ni", "2h", 0.5, 0.1161, 0.509], ["C", "1b", 0, 0.5, 0.7117], ["C", "2h", 0.5, 0.1663, 0.0107], ["C", "2h", 0.5, 0.2679, 0.2074]], "relaxed_in": "r²SCAN", "starting_structure": "a calculated one, made by putting other elements into a structure from the Materials Project or the Crystallography Open Database and relaxing it with the learned potential PET-OMat"}, "ground_state": {"method": "r²SCAN", "program": "our DFT code", "energy_above_hull_meV_per_atom": 0, "magnetic_order": "none"}, "notes_on_the_results": {"notes": ["By Löwdin's projections, Ni's d orbitals hold 8.76 electrons, and dxy + dx²−y² − (dxz + dyz)/2 − dz² is −0.25, with z along the axis of Vzz. These counts move charge from anions to cations, so they compare only between sites with like neighbours, and to about 0.03 electron. A positive imbalance makes Vzz more positive, but uneven p orbitals, which aren't counted, often outweigh it.", "At Y1, Y2, Y3, C1, C2 and C3, a coarser mesh of k-points may change the gradient by up to a quarter, or by 0.04 × 10²¹ V/m² where it is small."]}, "run_times": {"this_property": ["Our DFT code, r²SCAN single point with electric field gradients (11 atoms, 1,152 k-points): 25 s on 16 vCPUs (AMD EPYC).", "Our DFT code, r²SCAN single point with electric field gradients (11 atoms, 540 k-points): 34 s on 4 vCPUs (AMD EPYC).", "Our DFT code, r²SCAN single point (11 atoms, 540 k-points): 46 s on 4 vCPUs (AMD EPYC).", "Together these used 12 vCPU-minutes."]}}